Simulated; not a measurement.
{"material": "Pm-3m SrTiO₃(110), distorted by relaxation, on P4₂/mnm RuO₂(100)", "what": "A dielectric film's permittivity, and the inverse capacitance of its ideal interface, calculated in r²SCAN+rVV10", "check_against_measurements": "The interface capacitance from this method failed its check against measurements, so it is only an ideal, abrupt interface's and shouldn't be taken for a real device's. On six measured capacitors it did worse than guessing, being about 60 m²/F too low for two of amorphous Al₂O₃, for which sapphire stood in, and from 7 too low to 9 too high for the others. The permittivities were far better than guessing, but also missed the bars that were set beforehand: the static one through a few crystals with soft modes, and the electronic one narrowly.", "cell": {"method": "Both lattices are from r²SCAN+rVV10 in VASP, and the electrode is strained to fit the film. This is the pair's smallest fit, whose faces needn't be those that would grow. The learned potential PET-MAD, with D3's dispersion, relaxed 32 placings and chose the endings and how the two lie. r²SCAN+rVV10 in our DFT code then relaxed the stack to 0.01 eV/Å, within any symmetry that it nearly had, and with the electrode's last 3 Å held where that potential left it. The DFT runs have no spin. It wasn't searched for unstable modes, and nothing tests whether the two would react.", "film": {"bulk_lattice_lengths_A": [3.902, 3.902, 3.902], "atoms": 80, "thickness_between_outer_atoms_A": 21.8, "plane_at_the_interface_before_relaxing": "2 O"}, "electrode": {"bulk_lattice_lengths_A": [4.469, 4.469, 3.11], "atoms": 54, "thickness_between_outer_atoms_A": 13.0, "plane_at_the_interface_before_relaxing": "3 O", "strain_in_the_plane": "+2.4% and +0.8%"}, "shortest_distance_across": "1.93 Å, from the electrode's Ru to the film's O"}, "warnings": ["Some of these results are doubtful; see the notes after them."], "definitions": "The permittivity is along the film's normal. For a film of thickness t, 1/C per area is t/(ε ε₀) plus this one interface's inverse capacitance, and a capacitor's other interface adds its own. t counts from where the film would begin if all its atoms had the density of its middle, and each Å by which that plane is moved into the film adds 11.29/ε m²/F. A negative value only means that the film acts thinner than t. The added oxide thickness is the same quantity in Å of SiO₂. The electrode's imperfect screening is included. A small part of that, the Fermi level's rise within its bands, was worked out from its levels outside the program. Here t counts from 0.22 Å above the electrode's highest atom. Our DFT code's own output counts t from the input's dielectric_boundary, midway between the two sides, and lacks that small part, so it prints another value.", "with_relaxed_ions": {"method": "r²SCAN+rVV10, on 5×4 k-points with 0.15 eV of Gaussian smearing. A charged sheet over the film draws in 3×10¹² electrons per cm², and the values come from a straight line through the potential's change in the film. The ions relax in its field, at 0 K, with the film free along its normal and in shear but clamped in its plane. Constant forces cancel those that the first relaxation left.", "program": "Our DFT code (PAW, 500 eV)", "known_error": "The permittivity was a median of 4% from measurements at room temperature, on 39 crystals, but four of the five measured above 30 came out 18 to 110% too high. The inverse capacitance failed its check, and in trials on about 40 stacks a thicker film, a tighter relaxation or an electrode's finer k-mesh moved it by up to 0.8 m²/F, but for one that then fell into another structure.", "warnings": ["Some of these results are doubtful; see the notes after them."], "why_null": "The film is too thin or uneven for one permittivity, which varies by 34% in its middle. The bulk crystal is unstable at 0 K in this functional, so the static permittivity depends on how the film has distorted.", "errors_from_the_lines_bend_and_any_leak_alone": {"permittivity": 80.0, "inverse_capacitance_m2_per_F": 0.2}, "static_permittivity": null, "inverse_interface_capacitance_m2_per_F": 1.0, "added_oxide_thickness_A": 0.4, "notes_on_the_results": {"warnings": ["The gate stack's results may be inaccurate because the permittivity varies by 34.2% near the middle of the film. Use a thicker film of one material.", "So high a permittivity rests on a soft mode, and is very sensitive to the lattice and the temperature."]}}, "with_frozen_ions": {"method": "r²SCAN+rVV10, on 5×4 k-points with 0.15 eV of Gaussian smearing. A charged sheet over the film draws in 3×10¹² electrons per cm², and the values come from a straight line through the potential's change in the film. The ions are frozen.", "program": "Our DFT code (PAW, 500 eV)", "known_error": "The permittivity was 5% too high on average, against 36 measured crystals. This inverse capacitance wasn't compared with measurements. A k-mesh twice as fine moved it by up to 0.3 m²/F on ten electrodes. VASP repeated it within 0.5 on five of the six stacks that had a value in both codes.", "errors_from_the_lines_bend_and_any_leak_alone": {"permittivity": 0.03, "inverse_capacitance_m2_per_F": 0.1}, "electronic_permittivity": 5.53, "inverse_interface_capacitance_m2_per_F": 1.4, "added_oxide_thickness_A": 0.5}, "bulk_crystal": {"method": "The dielectric response of the film's bulk crystal in r²SCAN+rVV10, along the film's normal, at 0 K and in a fixed cell", "program": "our DFT code", "known_error": "Against measurements, the electronic value was 5% too high on average (41 crystals). The static one was a median of 5% off (43), but up to 60% too high where a mode is soft, and over three times too high in rutile.", "why_null": "The crystal has an unstable mode at 0 K, and so no static permittivity.", "pressure_at_this_lattice_GPa": -0.8, "static_permittivity": null, "electronic_permittivity": 5.65}, "structure": {"about": "As relaxed above. The first 80 atoms are the film's.", "cell_in_the_plane_A": [[0.0, 5.518], [-7.804, 0.0]], "symbols": "O Sr Ti O O O Sr Ti O O O Sr Ti O O O Sr Ti O O O Sr Ti O O O Sr Ti O O O Sr Ti O O O Sr Ti O O O Sr Ti O O O Sr Ti O O O Sr Ti O O O Sr Ti O O O Sr Ti O O O Sr Ti O O O Sr Ti O O O Sr Ti O O O Ru O O Ru O O Ru O O Ru O O Ru O O Ru O O Ru O O Ru O O Ru O O Ru O O Ru O O Ru O O Ru O O Ru O O Ru O O Ru O O Ru O O Ru O", "positions_A": "-1.97 1.60 40.95; -3.92 2.77 39.92; -1.96 0.20 39.90; -3.92 5.32 39.98; -1.96 3.88 38.70; -1.93 1.13 38.34; -3.92 0.01 37.12; -1.97 2.81 37.18; -3.92 2.66 37.21; -2.00 1.40 35.68; -2.01 4.16 35.87; -3.92 2.78 34.41; -1.97 0.05 34.39; -3.92 -0.07 34.33; -1.92 4.03 33.06; -1.91 1.27 32.96; -3.92 0.01 31.63; -1.97 2.78 31.65; -3.92 2.69 31.72; -2.04 1.34 30.24; -2.03 4.09 30.27; -3.93 2.76 28.89; -1.97 0.02 28.89; -3.92 -0.07 28.79; -1.89 4.10 27.47; -1.90 1.33 27.50; -3.93 0.00 26.13; -1.96 2.77 26.14; -3.92 2.71 26.24; -2.07 1.29 24.74; -2.04 4.03 24.68; -3.93 2.75 23.39; -1.95 0.02 23.40; -3.92 5.42 23.25; -1.84 4.09 21.84; -1.89 1.30 21.96; -3.76 -0.01 20.64; -1.89 2.73 20.57; -4.00 2.60 20.95; -2.65 3.72 19.16; -5.87 1.60 40.94; -7.82 2.76 39.92; -5.88 0.20 39.89; -7.82 5.30 40.03; -5.88 3.87 38.71; -5.90 1.12 38.33; -7.82 -0.02 37.10; -5.87 2.81 37.18; -0.02 2.69 37.12; -5.84 1.42 35.66; -5.83 4.18 35.90; -0.02 2.76 34.41; -5.87 0.04 34.38; -0.02 -0.08 34.46; -5.92 3.98 33.11; -5.93 1.22 32.93; -0.02 -0.01 31.63; -5.87 2.78 31.64; -0.02 2.70 31.56; -5.80 1.39 30.19; -5.81 4.15 30.35; -0.02 2.75 28.89; -5.87 0.01 28.87; -0.02 -0.05 28.98; -5.95 4.00 27.59; -5.93 1.25 27.44; 0.01 -0.01 26.12; -5.86 2.78 26.11; -0.02 2.68 26.02; -5.78 1.40 24.68; -5.81 4.17 24.86; -7.81 2.73 23.38; -5.84 0.02 23.32; -0.04 5.48 23.50; -6.03 4.00 22.13; -5.97 1.25 21.92; -7.78 -0.02 20.81; -5.76 2.87 20.57; -0.02 2.55 20.39; -5.75 4.70 19.69; -5.20 0.14 6.00; -6.18 1.52 6.91; -4.32 1.39 7.75; -6.94 0.44 8.24; -6.13 4.35 9.10; -5.32 2.73 9.95; -5.33 5.49 10.43; -6.14 1.58 11.29; -4.34 1.35 12.14; -6.95 0.44 12.61; -6.13 4.34 13.46; -5.32 2.73 14.33; -5.32 5.49 14.80; -6.11 1.59 15.67; -4.31 1.37 16.56; -6.92 0.42 17.00; -6.19 4.28 17.86; -5.39 2.52 18.69; -7.80 1.98 6.00; -0.97 3.36 6.91; -6.92 3.23 7.75; -1.74 2.28 8.24; -0.93 0.67 9.10; -0.12 4.57 9.95; -0.12 1.81 10.43; -0.93 3.42 11.29; -6.94 3.20 12.14; -1.74 2.28 12.61; -0.93 0.66 13.46; -0.11 4.57 14.31; -0.12 1.81 14.79; -0.93 3.43 15.62; -6.94 3.22 16.46; -1.73 2.32 16.95; -0.97 0.63 17.69; -0.20 4.63 18.55; -2.60 3.82 6.00; -3.58 5.20 6.91; -1.72 5.07 7.75; -4.34 4.12 8.24; -3.53 2.51 9.10; -2.72 0.89 9.95; -2.72 3.65 10.43; -3.53 5.26 11.29; -1.74 5.04 12.14; -4.35 4.11 12.60; -3.54 2.50 13.46; -2.74 0.89 14.33; -2.74 3.66 14.78; -3.56 5.28 15.67; -1.75 5.03 16.45; -4.36 4.13 17.06; -3.48 2.54 17.87; -2.33 1.17 19.02"}, "notes_on_the_results": {"warnings": ["In the film's middle, bonds have changed by 0.07 Å rms and the spacing by −0.1%. So it is no longer quite the named crystal."]}, "run_times": ["structure search with the learned potential PET-MAD and D3 (134 atoms): 241 s on 16 vCPUs (Intel Xeon).", "r²SCAN+rVV10 relaxation of the stack in our DFT code (134 atoms): 810 s on 16 vCPUs (AMD EPYC).", "r²SCAN+rVV10 gating of the stack with frozen ions in our DFT code (134 atoms): 907 s on 16 vCPUs (AMD EPYC).", "r²SCAN+rVV10 gating of the stack with relaxed ions in our DFT code (134 atoms): 10,016 s on 32 vCPUs (AMD EPYC).", "r²SCAN+rVV10 dielectric response of the bulk crystal in our DFT code (5 atoms): 20 s on 16 vCPUs (AMD EPYC)."]}